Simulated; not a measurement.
{"formula": "Ba3V2O8", "space_group": "R-3m", "property": "the electronic and static permittivities, Born charges and optical vibrations at Γ", "method": {"name": "the dielectric response, starting from the crystal as relaxed in revPBE", "program": "our DFT code", "run_in": "revPBE", "as_run": ["Our DFT code calculated the response to a field and the vibrations at Γ by perturbation theory in revPBE, for the relaxed crystal."], "by_quantity": ["birefringence: revPBE, of the electrons alone, at long wavelengths; in size", "refractive index: revPBE, of the electrons alone, at long wavelengths"], "in_general": "Perturbation theory gives the electronic permittivity and, except in most magnets, the Born charges. Where it can't take the ground state's functional, another stands in. Harmonic vibrations give the ions' part. Against measurements, r²SCAN's electronic permittivity was typically 5% off (HSE06's 2%), at worst 31% high or 66% low, and the top frequency 3%. Across 120 crystals, r²SCAN's static permittivity was typically 4% off below 20, and 21% above. Our DFT code gives the electrons' response and force constants. A repeat uses VASP. Our own scripts take slopes where runs give only forces or Berry phases, impose symmetry and sum rules, find the modes, and apply Gonze and Lee's formulas."}, "notes": ["Our DFT code calculated the response to a field and the vibrations at Γ by perturbation theory in revPBE, for the relaxed crystal."], "values": {"electronic_permittivity": 3.76, "static_permittivity": 29.8, "refractive_index": 1.94, "birefringence": 0.01, "lowest_optical_vibration_at_Γ_in_cm⁻¹": 32, "highest_vibration_at_Γ_without_the_longitudinal_shift_in_cm⁻¹": 830, "highest_vibration_at_Γ_with_the_longitudinal_shift_in_cm⁻¹": 891}, "structure": {"cell": {"a": 5.933, "c": 21.593}, "sites": [["Ba", "3a", 0, 0, 0], ["Ba", "6c", 0, 0, 0.2061], ["V", "6c", 0, 0, 0.4069], ["O", "6c", 0, 0, 0.3276], ["O", "18h", 0.1595, 0.8405, 0.5665]], "relaxed_in": "revPBE", "starting_structure": "a measured one from the Crystallography Open Database"}, "notes_on_the_results": {"notes": ["Electronic permittivity ε∞, with the ions held: 3.75 in the plane of a and b and 3.79 along c, with a mean of 3.76. Well below the gap and above the vibrations, the mean gives a refractive index of 1.940, and the birefringence is 0.010, with the higher index for a field along c.", "Born charges in e, as means over directions: Ba1 +2.78 (principal values +2.43, +2.95 and +2.95), Ba2 +3.07 (principal values +2.83, +2.83 and +3.54), V +3.22, O1 −1.79 (principal values −3.51, −0.92 and −0.92), O2 −1.96 (principal values −3.32, −1.29 and −1.28).", "Static permittivity, with the ions free and the cell held: 38.2 in the plane of a and b and 13.2 along c, with a mean of 29.8. Of the 26.1 that the ions add to the mean, 12.4 comes from the vibration at 72 cm⁻¹ (kinetic energy 48% Ba, 37% O and 15% V), 9.06 from that at 32 cm⁻¹ (72% Ba and 26% O) and 2.73 from that at 132 cm⁻¹ (36% Ba, 35% O and 29% V). The polar vibrations' mean frequency, weighted by what each adds and taken over inverse squares, is 48 cm⁻¹.", "Optical vibrations at Γ, without the longitudinal shift, run from 32 to 830 cm⁻¹, and number 36. The lowest one's kinetic energy is 72% Ba and 26% O, and the highest one's 91% O. With the field that a long polar wave brings, the highest frequency in any direction is 891 cm⁻¹, and that vibration's kinetic energy is 73% O and 26% V."]}, "run_times": {"this_calculation": ["Our DFT code, revPBE DFPT Γ-point phonons, permittivity and Born charges with their ground state (13 atoms, 50 k-points, further k-points of its own for the field's response): 10 s on 16 vCPUs (AMD EPYC)."]}}